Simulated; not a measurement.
{"formula": "ScNiRuP2", "space_group": "I-4m2", "property": "plasma frequency and Fermi velocity", "method": {"name": "r²SCAN", "program": "The DFT code and BoltzTraP2 26.3.1", "known_error": "In our tests on 28 metals, its plasma frequencies missed the measured ones by 13% in the median and were mostly too high, most of all in the magnets Fe and FeSn, at 1.7 and 2.6 times the measured."}, "notes": ["BoltzTraP2 interpolated the bands from 264 irreducible k-points. The sums over the Fermi surface are at 300 K, without spin–orbit coupling. The plasma frequency is Drude's, unscreened. All electrons are taken to have one mean free path λ, which isn't calculated. Correlations that make electrons heavier are left out.", "These are the figures of the magnetic order that is given, and can change much with that order."], "caution": "The crystal's structure or ground state is in some doubt; see the notes after the results.", "values": {"plasma_frequency_eV": 3.73, "rms_fermi_velocity_1e5_m_per_s": 3.62, "resistivity_times_mean_free_path_1e-16_ohm_m2": 14.4, "lowest_plasma_frequency_eV": 2.79, "highest_plasma_frequency_eV": 5.12, "resistivity_times_mean_free_path_along_best_axis_1e-16_ohm_m2": 7.91, "resistivity_times_mean_free_path_along_worst_axis_1e-16_ohm_m2": 24.2, "spin_polarisation_of_current_percent": -2}, "structure": {"cell": {"a": 3.774, "c": 9.636}, "sites": [["Sc", "2a", 0, 0, 0], ["Ni", "2c", 0, 0.5, 0.25], ["Ru", "2d", 0, 0.5, 0.75], ["P", "4e", 0, 0, 0.3865]], "relaxed_in": "r²SCAN", "starting_structure": "a calculated one from the Open Quantum Materials Database"}, "ground_state": {"method": "r²SCAN", "program": "dft", "energy_above_hull_meV_per_atom": 90, "magnetic_order": "ferromagnetic", "kind_of_order_is_decided_in_this_method": false}, "notes_on_the_results": {"notes": ["The plasma frequency is 2.79 eV in the ab plane and 5.12 along c, with a root mean square of 3.73.", "The resistivity times λ is 24.2 × 10⁻¹⁶ Ω m² in the ab plane and 7.91 along c, with a harmonic mean of 14.4.", "The mean plasma frequency is 2.61 eV for the majority spin and 2.66 eV for the minority spin, which add in squares. In these sums the two spins have 0.30 and 0.26 states per eV and atom, with root-mean-square velocities of 3.46 and 3.81 × 10⁵ m/s. With one relaxation time, the current's spin polarisation is 2%, in favour of the minority spin.", "The remaining notes are on the crystal's structure and ground state.", "The magnetic order is undecided, since the lowest states are too close to rank with confidence. DFT often gives a metal weak moments that the real one lacks, so this one's may not be real."]}, "run_times": {"this_property": ["r²SCAN single point with band energies (5 atoms, 1,600 k-points, bands at 108 k-points, spin-polarised): 28 s on 4 vCPUs (AMD EPYC).", "r²SCAN single point with band energies, 2 runs (5 atoms, 1,600 k-points, spin-polarised): 14 s (bands at 320 k-points) and 15 s (bands at 264 k-points) on 16 vCPUs (AMD EPYC).", "BoltzTraP2, band interpolation and Boltzmann transport, 2 runs (5 atoms, 8 bands): 9 s (108 irreducible k-points) and 9 s (264 irreducible k-points) on 4 vCPUs (AMD EPYC).", "Together these used 11 vCPU-minutes."]}}